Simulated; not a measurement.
{"conductor": "W (bcc)", "boundary": "Σ83 (992)[1-10] symmetric tilt boundary", "disorientation_deg": 17.9, "series": ["The resistance of grain boundaries in W (bcc): symmetric tilt about [1-10]", "The resistance of the Σ83 (992)[1-10] symmetric tilt boundary in cubic conductors"], "method": "Landauer transmission at zero bias between two semi-infinite perfect crystals, from plane-wave PAW DFT in our DFT code, in r²SCAN, PBEsol, LAK (the meta-GGA of Lebeda, Aschebrock and Kümmel) and PBEsol+SOC (with spin–orbit coupling), all on one structure. The junction's potential comes from a slab of 220 atoms, with about 15 Å or more of each crystal, k-points that span 38 Å or more, a Gaussian smearing of 0.1 eV and no search for lower electronic states. Each crystal's potential comes from a bulk run of its own. The plane waves fade out smoothly around 330 eV in r²SCAN, 330 eV in PBEsol, 570 eV in LAK and 330 eV in PBEsol+SOC. The conductance per area, G, is averaged over the electrons' energies at 300 K, with the atoms at rest, and is summed over 389 inequivalent k-points in r²SCAN, which the program refined. With G₁ and G₂ the perfect crystals' ballistic conductances, the specific resistance is 1/G − (1/G₁ + 1/G₂)/2, a formula that takes the arriving electrons' directions to be randomised. 1 fΩ m² is 10⁻¹⁵ Ω m². In r²SCAN, PBEsol, LAK and PBEsol+SOC we left out the program's second self-consistent run, at 300 K and on refined k-points.", "structure_found_by": "The clean boundary is flat, ordered and at 0 K. 1,073 trials on interatomic potentials, ranked by the learned potential PET-MAD, proposed its forms. r²SCAN relaxed the best in a periodic bicrystal, whose boundaries are about 12 Å apart, and this is the lowest that ended soundly, or the simplest that ties with it. It was then set between two perfect crystals at r²SCAN's lattice, which were held at the offset of that bicrystal's grains, and r²SCAN relaxed the 24 Å between them again, in a slab with about 7 Å or more of each.", "tests": "On 15 ordered grain boundaries in 11 conductors, 25 Å of each crystal in the slab changed the resistance by at most 0.5%. Relaxing a region about 10 Å thicker around each of those boundaries changed its resistance by at most 2%. As a second code, SIESTA with TBtrans repeated 200 of our smaller ordered boundaries in PBEsol, on the same structures and by the same formula. Of those, 95 had a guest, and 183 were drawn at random. It gave no result on 2 more. Our DFT code's whole resistance differed from SIESTA's by a median 1.3%, and by at most 20%.", "lab_check": "This method missed its lab check. As a share of what measured polycrystals show for each boundary crossed, which is itself uncertain by up to twofold, the median resistance of clean coincidence boundaries was about 90% in Al, 20% in Cu and 20% in Ni. Against less certain measurements it was about 50% in Au and 80% in Mo. Aluminium's coherent twin resisted 9 times as much as in its one measurement, in each of two programs. Earlier studies by this method missed too, as real boundaries in bulk metals resisted more than the calculated ones.", "doubts": ["Some of these results are doubtful; see the notes after them."], "results": {"r²SCAN": {"specific_resistance_fOhm_m2": 1.25, "conductance_per_fOhm_m2": 0.403, "perfect_crystal's_ballistic_conductance_per_fOhm_m2": 0.813, "percent_of_channels_reflected": 50.4, "program's_estimate_of_the_k_sum's_error_in_the_conductance_percent": 0.8}, "PBEsol": {"specific_resistance_fOhm_m2": 1.14, "conductance_per_fOhm_m2": 0.4438, "perfect_crystal's_ballistic_conductance_per_fOhm_m2": 0.895, "percent_of_channels_reflected": 50.4, "program's_estimate_of_the_k_sum's_error_in_the_conductance_percent": 0.9}, "LAK": {"specific_resistance_fOhm_m2": 1.5, "conductance_per_fOhm_m2": 0.3431, "perfect_crystal's_ballistic_conductance_per_fOhm_m2": 0.707, "percent_of_channels_reflected": 51.5, "program's_estimate_of_the_k_sum's_error_in_the_conductance_percent": 0.6}, "PBEsol+SOC": {"specific_resistance_fOhm_m2": 1.32, "conductance_per_fOhm_m2": 0.3803, "perfect_crystal's_ballistic_conductance_per_fOhm_m2": 0.761, "percent_of_channels_reflected": 50.0, "program's_estimate_of_the_k_sum's_error_in_the_conductance_percent": 0.9}}, "range_across_methods_as_percent_of_their_mean": 28.0, "resistivity_that_one_such_boundary_across_a_line_every_10_nm_would_add_uOhm_cm": {"r²SCAN": 12.5, "PBEsol": 11.4, "LAK": 15.0, "PBEsol+SOC": 13.2}, "copper_calculated_likewise": {"boundary": "Σ5 (210)[001] symmetric tilt boundary", "specific_resistance_fOhm_m2": {"r²SCAN": 0.142, "PBEsol": 0.14, "LAK": 0.146}, "this_boundary's_over_that": {"r²SCAN": 8.8, "PBEsol": 8.1, "LAK": 10}}, "the_boundary": {"about": "In r²SCAN, for the clean boundary in the periodic bicrystal. A bond joins atoms within 3.83 Å. An atom is disturbed if its neighbours lie, as a root mean square, over a tenth of the shortest bond from their places in either grain.", "lattice_constants_A": [3.169, 3.169, 3.169], "energy_J_m2": 2.458, "excess_volume_A3_per_A2": 0.28, "repeat's_area_A2": 64.7, "the_boundary's_plane_is": "a glide plane", "disturbed_atoms_per_nm2": 24.7, "net_bonds_missing_per_nm2": 6.2, "shortest_distances_A": {"bicrystal": {"W–W": 2.47}, "bulk": {"W–W": 2.74}}}, "its_electrons": {"method": "r²SCAN", "percent_reflected_at_0.15_eV_below_the_Fermi_level_at_it_and_0.15_eV_above": [49, 51, 54], "least_and_most_Bader_charge_e": {"between_the_crystals": {"W": [-0.16, 0.13]}, "in_the_lower_crystal": {"W": 0.02}}}, "structure": {"repeat_in_the_plane_A": [[4.4816, 0.0, 0.0], [0.0, 14.4354, 0.0]], "lower_crystal": {"fills_the_heights_below_A": 0.139, "vectors_A": [[-4.4816, 0.0, 0.0], [0.0, -14.4354, 0.0], [2.2408, -1.5653, 0.246]], "atoms_A": [["W", 3.361, 10.827, 6.165]]}, "atoms_between_A": [["W", 3.361, 5.089, 0.263], ["W", 1.12, 3.53, 0.503], ["W", 3.361, 1.964, 0.746], ["W", 1.12, 0.397, 0.986], ["W", 3.361, 13.262, 1.235], ["W", 1.12, 11.696, 1.485], ["W", 3.361, 10.13, 1.74], ["W", 1.12, 8.57, 1.992], ["W", 3.361, 7.011, 2.244], ["W", 1.12, 5.453, 2.484], ["W", 3.361, 3.89, 2.718], ["W", 1.12, 2.321, 2.951], ["W", 3.361, 0.747, 3.185], ["W", 1.12, 13.603, 3.436], ["W", 3.361, 12.031, 3.692], ["W", 1.12, 10.463, 3.962], ["W", 3.361, 8.908, 4.226], ["W", 1.12, 7.351, 4.486], ["W", 3.361, 5.8, 4.721], ["W", 1.12, 4.245, 4.939], ["W", 3.361, 2.678, 5.15], ["W", 1.12, 1.095, 5.375], ["W", 3.361, 13.948, 5.617], ["W", 1.12, 12.377, 5.888], ["W", 3.361, 10.805, 6.172], ["W", 1.12, 9.254, 6.458], ["W", 3.361, 7.695, 6.738], ["W", 1.12, 6.146, 6.975], ["W", 3.361, 4.592, 7.171], ["W", 1.12, 3.022, 7.351], ["W", 3.361, 1.443, 7.525], ["W", 1.12, 14.293, 7.795], ["W", 3.361, 12.726, 8.071], ["W", 1.12, 11.2, 8.374], ["W", 3.361, 9.601, 8.691], ["W", 1.12, 8.017, 8.995], ["W", 3.361, 6.462, 9.274], ["W", 1.12, 4.891, 9.434], ["W", 3.361, 3.32, 9.527], ["W", 1.12, 1.711, 9.703], ["W", 3.361, 0.152, 9.882], ["W", 1.12, 13.215, 10.424], ["W", 3.361, 11.687, 10.585], ["W", 1.12, 10.145, 10.751], ["W", 3.361, 8.331, 11.216], ["W", 1.12, 6.626, 11.64], ["W", 3.361, 1.792, 11.717], ["W", 1.12, 3.374, 11.726], ["W", 3.361, 4.982, 11.737], ["W", 1.12, 12.2, 12.923], ["W", 3.361, 10.592, 12.934], ["W", 1.12, 9.009, 12.943], ["W", 3.361, 13.844, 13.02], ["W", 1.12, 1.113, 13.444], ["W", 3.361, 2.927, 13.909], ["W", 1.12, 4.47, 14.075], ["W", 3.361, 5.998, 14.236], ["W", 1.12, 7.37, 14.778], ["W", 3.361, 8.929, 14.957], ["W", 1.12, 10.538, 15.133], ["W", 3.361, 12.109, 15.226], ["W", 1.12, 13.679, 15.386], ["W", 3.361, 0.799, 15.665], ["W", 1.12, 2.383, 15.969], ["W", 3.361, 3.983, 16.286], ["W", 1.12, 5.508, 16.589], ["W", 3.361, 7.076, 16.865], ["W", 1.12, 8.661, 17.135], ["W", 3.361, 10.239, 17.309], ["W", 1.12, 11.81, 17.489], ["W", 3.361, 13.364, 17.685], ["W", 1.12, 0.477, 17.922], ["W", 3.361, 2.036, 18.202], ["W", 1.12, 3.587, 18.488], ["W", 3.361, 5.16, 18.772], ["W", 1.12, 6.73, 19.043], ["W", 3.361, 8.312, 19.285], ["W", 1.12, 9.896, 19.51], ["W", 3.361, 11.463, 19.721], ["W", 1.12, 13.018, 19.939], ["W", 3.361, 0.134, 20.174], ["W", 1.12, 1.69, 20.434], ["W", 3.361, 3.245, 20.698], ["W", 1.12, 4.813, 20.968], ["W", 3.361, 6.385, 21.224], ["W", 1.12, 7.965, 21.475], ["W", 3.361, 9.539, 21.709], ["W", 1.12, 11.108, 21.942], ["W", 3.361, 12.671, 22.176], ["W", 1.12, 14.228, 22.416], ["W", 3.361, 1.352, 22.668], ["W", 1.12, 2.913, 22.919], ["W", 3.361, 4.478, 23.175], ["W", 1.12, 6.045, 23.425], ["W", 3.361, 7.614, 23.674], ["W", 1.12, 9.181, 23.914], ["W", 3.361, 10.748, 24.157], ["W", 1.12, 12.307, 24.397]], "upper_crystal": {"fills_the_heights_above_A": 24.521, "vectors_A": [[4.4816, 0.0, 0.0], [0.0, 14.4354, 0.0], [-2.2408, 1.5653, 0.246]], "atoms_A": [["W", 1.12, 3.609, 18.495]]}}, "notes_on_the_results": {"doubts": ["In the transmission's longer slab r²SCAN leaves a force of 0.12 eV/Å on a relaxed atom."]}, "run_times": ["r²SCAN relaxation between two leads, in our DFT code (154 atoms): 194 s on 32 vCPUs (AMD EPYC).", "r²SCAN transmission in our DFT code (220 atoms): 227 s on one H100.", "PBEsol transmission in our DFT code (220 atoms): 196 s on one H100.", "LAK transmission in our DFT code (220 atoms): 251 s on one H100.", "PBEsol+SOC transmission in our DFT code (220 atoms): 1,473 s on one H100."]}